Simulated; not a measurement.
{"formula": "Cs2Rb2CdAs2", "space_group": "R-3m", "property": "effective masses", "method": {"name": "r²SCAN+rVV10 without spin–orbit coupling or phonons, as the bare bands' conductivity masses, averaged over each edge's carriers at 300 K", "program": "The DFT code and BoltzTraP2 26.3.1", "known_error": "In our tests against HSE06 with spin–orbit coupling, r²SCAN's mean masses were 8% off for the electrons of 12 semiconductors and 13% off for the holes of nine, which were mostly too light."}, "notes": ["A carrier's mass is the harmonic mean over directions.", "The distance to the next band is the least at one k-point, among the states within 0.1 eV of the edge.", "Coordinates of k are in the reciprocal axes of the conventional cell."], "caution": "The crystal's structure or ground state is in some doubt; see the notes after the results.", "structure": {"cell": {"a": 6.061, "c": 29.439}, "sites": [["Cs", "6c", 0, 0, 0.2067], ["Rb", "6c", 0, 0, 0.3841], ["Cd", "3a", 0, 0, 0], ["As", "6c", 0, 0, 0.0841]], "relaxed_in": "r²SCAN+rVV10", "starting_structure": "a calculated one from the Open Quantum Materials Database"}, "values": {"electron_mass_mₑ": 0.29, "electron_masses_by_direction_mₑ": {"in the ab plane": 0.29, "along c": 0.31}, "electron_density_of_states_mass_mₑ": 0.29, "effective_density_of_conduction_states_at_300_K_per_cm3": 3.9e+18, "conduction_bottom_at": "Γ", "distance_to_the_next_conduction_band_eV": 1.5, "hole_mass_mₑ": 1.5, "hole_masses_by_direction_mₑ": {"in the ab plane": 1.8, "along c": 1.2}, "hole_density_of_states_mass_mₑ": 3.1, "effective_density_of_valence_states_at_300_K_per_cm3": 1.4e+20, "valence_top_at": "zone-boundary point k = (0.5, 0, 0.5)", "distance_to_the_next_valence_band_eV": 0.31}, "ground_state": {"method": "r²SCAN+rVV10", "program": "dft", "energy_above_hull_meV_per_atom": 0, "magnetic_order": "none"}, "notes_on_the_results": {"notes": ["The remaining notes are on the crystal's structure and ground state.", "At its size, the gap in r²SCAN+rVV10 is typically 20 to 40% too narrow, by our tests, and can be under half the real one."]}, "run_times": {"this_property": ["r²SCAN+rVV10 single point with band energies, 2 runs (7 atoms, 108 k-points): 19 s (bands at 28 k-points) and 21 s (bands at 22 k-points) on 4 vCPUs (Intel Xeon).", "r²SCAN+rVV10 single point with band energies, 4 runs (7 atoms, 108 k-points): from 6 s (bands at 116 k-points) to 28 s (bands at 320 k-points) on 16 vCPUs, summing to 70 s.", "BoltzTraP2, band interpolation and Boltzmann transport (7 atoms, 3 bands, 303 irreducible k-points): 10 s on 4 vCPUs (AMD EPYC).", "Together these used 22 vCPU-minutes."]}}